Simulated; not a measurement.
{"formula": "Ca3TaO6", "space_group": "R-3", "property": "Raman spectrum", "method": {"name": "harmonic modes at Γ, from force constants by displacements in r²SCAN", "program": "The DFT code, with our own scripts for the modes and their symmetries", "known_error": "In our tests on 8 metals, half of 23 measured Raman lines were met within 2.1%, but three were 13 to 15% off."}, "notes": ["Only a few kinds of bond are examined in naming a mode's motion, so it may also stretch others.", "The lines' areas aren't calculated.", "Scattering by magnons is left out.", "The k-points can move a metal's low modes far: in our tests a denser mesh raised one by half in one metal, and made a large imaginary one real in another.", "Wavevectors q are in the reciprocal axes of the conventional cell.", "The values leave out spin–orbit coupling.", "The remaining notes are on the crystal's structure and ground state.", "r²SCAN can give a metal moments that are too large, or that the real one lacks, and can choose the wrong order."], "caution": "Some of these results are doubtful; see the notes after them.", "structure": {"cell": {"a": 9.479, "c": 11.057}, "sites": [["Ca", "18f", 0.0396, 0.2688, 0.206], ["Ta", "3a", 0, 0, 0], ["Ta", "3b", 0, 0, 0.5], ["O", "18f", 0.0259, 0.179, 0.892], ["O", "18f", 0.0284, 0.1905, 0.4038]], "relaxed_in": "r²SCAN", "starting_structure": "a calculated one from the Alexandria database"}, "values": {"lines_allowed_by_symmetry": 18, "strongest_line_cm-1": null, "strongest_line_percent_of_area": null, "strongest_line_efficiency_1e-9_per_cm_per_sr": null, "total_efficiency_1e-9_per_cm_per_sr": null, "lines": [{"frequency_cm-1": 166, "symmetry": "Eg", "kinetic_energy_and_motion": "Ca 84%, O 16%"}, {"frequency_cm-1": 190, "symmetry": "Ag", "kinetic_energy_and_motion": "Ca 91%"}, {"frequency_cm-1": 208, "symmetry": "Ag", "kinetic_energy_and_motion": "Ca 94%"}, {"frequency_cm-1": 213, "symmetry": "Eg", "kinetic_energy_and_motion": "Ca 62%, O 38%"}, {"frequency_cm-1": 214, "symmetry": "Ag", "kinetic_energy_and_motion": "Ca 56%, O 44%"}, {"frequency_cm-1": 226, "symmetry": "Eg", "kinetic_energy_and_motion": "O 78%, Ca 22%; turns TaO₆ groups"}, {"frequency_cm-1": 251, "symmetry": "Eg", "kinetic_energy_and_motion": "Ca 55%, O 45%"}, {"frequency_cm-1": 255, "symmetry": "Ag", "kinetic_energy_and_motion": "O 65%, Ca 35%; turns TaO₆ groups"}, {"frequency_cm-1": 274, "symmetry": "Eg", "kinetic_energy_and_motion": "Ca 72%, O 28%"}, {"frequency_cm-1": 296, "symmetry": "Ag", "kinetic_energy_and_motion": "O 84%, Ca 16%; turns TaO₆ groups"}, {"frequency_cm-1": 379, "symmetry": "Ag", "kinetic_energy_and_motion": "O 94%; bends TaO₆ groups"}, {"frequency_cm-1": 386, "symmetry": "Ag", "kinetic_energy_and_motion": "O 98%; bends TaO₆ groups"}, {"frequency_cm-1": 387, "symmetry": "Eg", "kinetic_energy_and_motion": "O 98%; bends TaO₆ groups"}, {"frequency_cm-1": 422, "symmetry": "Eg", "kinetic_energy_and_motion": "O 98%; bends TaO₆ groups"}, {"frequency_cm-1": 542, "symmetry": "Eg", "kinetic_energy_and_motion": "O 99%; stretches Ta–O antisymmetrically"}, {"frequency_cm-1": 580, "symmetry": "Eg", "kinetic_energy_and_motion": "O 100%; stretches Ta–O antisymmetrically"}, {"frequency_cm-1": 693, "symmetry": "Ag", "kinetic_energy_and_motion": "O 100%; stretches Ta–O symmetrically"}, {"frequency_cm-1": 742, "symmetry": "Ag", "kinetic_energy_and_motion": "O 100%; stretches Ta–O symmetrically"}], "optical_modes_by_where_symmetry_allows_them": {"Raman": "9Ag + 9Eg", "infrared": "10Au + 10Eu"}}, "ground_state": {"method": "r²SCAN", "program": "dft", "energy_above_hull_meV_per_atom": 93, "magnetic_order": "ferromagnetic", "kind_of_order_is_decided_in_this_method": false}, "notes_on_the_results": {"notes": ["In r²SCAN the crystal has no gap, so any laser would be in resonance.", "Its harmonic spectrum, by frozen waves, has a mode of 23i cm⁻¹ at q = (0, 1/2, 1), so the crystal may distort at 0 K, and all of this is for the undistorted structure. r²SCAN can invent an imaginary mode in a magnetic metal: in our test it gave a stable ferromagnet (hcp Co) a large one, in two programs.", "The remaining notes are on the crystal's structure and ground state.", "The magnetic order is undecided, since the lowest states are too close to rank with confidence.", "The crystal's carriers and moments are those of holes in its anions' p bands. A functional without exact exchange spreads such holes too far, and so can a hybrid on the same symmetric structure. A real crystal would probably trap them, on single anions or in bonds between two, and not be a magnetic metal."]}, "run_times": {"this_property": ["r²SCAN finite-difference Γ-point phonons with their ground state (20 atoms, 324 k-points, spin-polarised): 45 min on 16 vCPUs (AMD EPYC)."]}}